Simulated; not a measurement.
{"formula": "Sr2Te3O8", "space_group": "C2/c", "property": "lattice thermal conductivity", "of": {"temperature_K": 600}, "method": {"name": "the phonons' Boltzmann equation with three-phonon, four-phonon and isotope scattering, and wave-like tunnelling between branches, on forces from r²SCAN", "program": "The DFT code, phono3py 4.13 and FourPhonon 1.3, with our own scripts for the force constants", "known_error": "In our tests near 300 K, some in PBEsol, crystals that were too anharmonic for this method or had imaginary modes came out at 0.3 to 4 times the measured value."}, "notes": ["The crystal is taken as perfectly ordered, and any mixing of its elements on one kind of site, as in a solid solution, would usually lower the conductivity, and greatly if their masses differ widely.", "An element's sites are numbered in the order in which the structure lists them.", "Wavevectors q are in the reciprocal axes of the conventional cell.", "The values leave out spin–orbit coupling.", "The remaining notes are on the crystal's structure and ground state.", "The gap in r²SCAN is typically 20 to 30% too narrow, by our tests."], "caution": "Some of these results are doubtful; see the notes after them.", "values": {"conductivity_W_per_m_K": null}, "structure": {"cell": {"a": 14.113, "b": 6.149, "c": 13.058, "beta": 95.86}, "sites": [["Sr", "8f", 0.224, 0.1751, 0.3521], ["Te", "4e", 0, 0.8913, 0.25], ["Te", "8f", 0.1394, 0.1481, 0.0737], ["O", "8f", 0.0568, 0.076, 0.3501], ["O", "8f", 0.1241, 0.0874, 0.6687], ["O", "8f", 0.1951, 0.3312, 0.1753], ["O", "8f", 0.2454, 0.0065, 0.0302]], "relaxed_in": "r²SCAN", "starting_structure": "a guess, made by putting other elements into another crystal's structure, and relaxing or resizing it with learned potentials"}, "ground_state": {"method": "r²SCAN", "program": "dft", "energy_above_hull_meV_per_atom": 40, "magnetic_order": "none"}, "notes_on_the_results": {"notes": ["The conductivity isn't settled, since at 600 K the calculated widths of its phonons are on average 26.9% of their frequencies, counting none as over 100%, and we trust this perturbation theory only up to 8%. Without four-phonon scattering, whose calculated rates are unsure once they are so high, the mean width would be 12.0%. The fitted force constants give no imaginary phonon.", "The solution itself came to 0.73 W/(m K), as a mean over directions. That and the figures below may be far off, and count as no values. In our tests, crystals that were too anharmonic mostly came out at 0.4 to 0.9 times their measured conductivities, but CuI at 4 times. The force constants were fitted to the forces in 70 randomly displaced supercells, with Born charges found by perturbation theory with r²SCAN.", "By direction, the solution came to 0.73 W/(m K) along a, 0.67 along b and 0.82 along c, and its principal values are 0.64, 0.67 and 0.88. The lowest lies 30° from the normal to b and c.", "The heat capacity is 1.79 MJ/(m³ K). In displacements as large as classical thermal motion's, the cubic forces are 23% of the harmonic ones. The strongest bonds set that figure, which says little of a loosely held atom. Over all the modes, most of which carry little heat, the phonons' widths are on average 26.9% of their frequencies, and would be 12.0% without four-phonon scattering. Four-phonon collisions make 38% of the scattering of those that carry the heat.", "Half of the heat is carried by phonons below 65 cm⁻¹, and nine tenths below 572, in a spectrum that reaches 787 and whose widest gap runs from 488 to 560. Half is carried by free paths of over 0.37 nm, in modes that hold 4.7% of the heat capacity. Half is carried by phonons that are faster than 1.4 km/s, and half by those that live longer than 0.23 ps. These medians follow whichever modes still carry the heat, so more scattering can raise them.", "By frequency, in steps of 100 cm⁻¹ from zero, the shares of the heat are 57, 13, 11, 7, 1 and 7%, with 4% above 600. By branch, counted from the lowest at each wavevector, the first 6 carry 7, 10, 8, 10, 7 and 4%, and the other 72 together 54%.", "These are the 8 modes with the largest shares of the heat on this mesh of 270 wavevectors, each with its number of equivalent wavevectors, its frequency, speed and lifetime, and their joint share: branch 4 at q = (1/3, 0, 0), ×2, 27 cm⁻¹, 3.0 km/s, 1.8 ps, 2.8%; branch 2 at q = (0, 1/9, 0), ×2, 10 cm⁻¹, 1.6 km/s, 5.7 ps, 1.9%; branch 4 at q = (1/3, 0, 1/5), ×2, 31 cm⁻¹, 2.8 km/s, 1.1 ps, 1.1%; branch 3 at q = (0, 0, 1/5), ×2, 16 cm⁻¹, 2.3 km/s, 1.8 ps, 1.0%; branch 64 at q = (1/3, 0, 0), ×2, 593 cm⁻¹, 8.3 km/s, 0.20 ps, 0.9%; branch 3 at q = (1/3, 0, −1/5), ×2, 24 cm⁻¹, 2.6 km/s, 0.81 ps, 0.8%; branch 1 at q = (1/3, 0, 0), ×2, 8 cm⁻¹, 1.5 km/s, 2.0 ps, 0.8%; branch 42 at q = (0, 0, 1/5), ×2, 258 cm⁻¹, 6.8 km/s, 0.21 ps, 0.8%. The modes nearest Γ also stand for the longer waves that the mesh misses, so their shares, and those of the lowest frequencies, depend on the mesh. The four-phonon rates are sampled at random, so the lifetime and share of a mode that is scattered mostly that way can be far off.", "It would be 11% higher without four-phonon scattering, the same with one isotope of each element, and the same by relaxation times, which treat every collision as resisting the flow. Tunnelling between modes gives 90% of it, or 0.66 W/(m K), which is left out of the shares of the heat above. In grains of 100 nm, whose walls scatter every phonon, it is 0.73 W/(m K), or 100% as much. That includes 0.66 W/(m K) of tunnelling, which was calculated again with the walls' scattering added to the modes' widths. Of the heat in those grains, tunnelling aside, half is carried below 67 cm⁻¹ and nine tenths below 572, and the lowest three branches carry 25%. With tunnelling, the conductivity within such a grain is 0.72 W/(m K) along a, 0.67 along b and 0.82 along c. Tunnelling isn't calculated again for the mean values without four-phonon scattering and with one isotope of each element, but is held at 0.66 W/(m K).", "By the fitted force constants, the lowest optical mode at Γ is 18 cm⁻¹, with 77% of its kinetic energy on Te (53% on Te2 and 24% on Te1) and 16% on O; and the lowest mode of the waves that double the cell, at the zone-boundary point q = (1, 0, 0), is 6 cm⁻¹, with 63% of its kinetic energy on Te (46% on Te2 and 17% on Te1), 21% on O and 16% on Sr. Under 40 cm⁻¹ the fit can be off by tens of cm⁻¹, and can hide a weak instability. A mode can be low because its atoms are heavy, so these shares needn't show which atom is held most loosely.", "At 600 K its phonons are strongly damped. Heat then also shifts their frequencies, which is left out, and can change the value by a third or more.", "In its harmonic spectrum, by frozen waves, a mode at Γ or on the zone's boundary is too soft, beside the calculation's noise, to be sure of its frequency or that it's real."]}, "run_times": {"this_property": ["Drawing of randomly displaced supercells: 2 s on 4 vCPUs (AMD EPYC).", "r²SCAN single point, 74 runs: from 7 s (78 atoms, 2 k-points) to 52 s (130 atoms, 4 k-points) on 16 vCPUs, summing to 23 min.", "r²SCAN DFPT permittivity and Born charges with their ground state (26 atoms, 24 k-points, further k-points of its own for the field's response): 41 s on 16 vCPUs (Intel Xeon).", "phono3py and FourPhonon, phonon Boltzmann transport with three-phonon scattering and randomly sampled four-phonon processes, after a fit of force constants to given forces (26 atoms, 270 three-phonon q-points): 11 min on 16 vCPUs (AMD EPYC).", "Together these used 9.1 vCPU-hours."]}}